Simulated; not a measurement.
{"formula": "Mn4AlGeC2", "space_group": "P-6m2", "property": "magnetic ground state among collinear orders", "method": {"name": "r²SCAN", "program": "dft", "known_error": "On metals of V to Ni other than oxides and halides in our tests, it told rightly whether a magnet has a net moment or is an antiferromagnet in 82 of 96, made strong magnets' net moments 14% too large on average, and gave moments to 13 of 22 that have no magnetic order. Its competing phases and elements may have used any of our builds. Put on one zero, their energies agreed within 0.13 meV per atom in nine of ten, but about one magnetic run in fifty ended in another state."}, "notes": ["The moments are spins alone, and a site's is that within a sphere whose radius is about 0.4 of its atom's shortest bond.", "A label such as Mn1 counts that element's sites, in the structure's order.", "Plain r²SCAN's moments in the antiferromagnetic metals that we tested were about right where the measured ones are large, but 1 to 2 μB too high where those are about 2 μB or less. Plain r²SCAN also gives moments, small or large, to many metals that have no magnetic order."], "caution": "Some of these results are doubtful; see the notes after them.", "values": {"magnetic_order": "antiferromagnetic", "kind_of_order_is_decided_in_this_method": true, "net_moment_μB_per_formula_unit": 0.0, "site_moments_μB": {"Mn1": [2.26, -2.26], "Mn2": [2.22, -2.22], "C": [0.25, -0.25]}, "list_of_orders": [{"order": "the ground state's order (spins opposed in none of the Mn1–Mn2 pairs at 2.74 Å, all of the Mn1–Mn1 pairs at 4.02 Å and all of the Mn2–Mn2 pairs at 4.19 Å)", "energy_meV_per_magnetic_atom": -15.7}, {"order": "spins opposed in none of the Mn1–Mn2 pairs at 2.74 Å, none of the Mn1–Mn1 pairs at 4.02 Å and all of the Mn2–Mn2 pairs at 4.19 Å", "energy_meV_per_magnetic_atom": -8.6}, {"order": "spins opposed in none of the Mn1–Mn2 pairs at 2.74 Å, all of the Mn1–Mn1 pairs at 4.02 Å and none of the Mn2–Mn2 pairs at 4.19 Å", "energy_meV_per_magnetic_atom": -7.1}, {"order": "parallel spins", "energy_meV_per_magnetic_atom": 0}, {"order": "spins opposed in all of the Mn1–Mn2 pairs at 2.74 Å, all of the Mn1–Mn1 pairs at 4.02 Å and all of the Mn2–Mn2 pairs at 4.19 Å", "energy_meV_per_magnetic_atom": 25}]}, "structure": {"cell": {"a": 2.874, "c": 12.496}, "sites": [["Mn", "2g", 0, 0, 0.3416], ["Mn", "2h", "1/3", "2/3", 0.1681], ["Al", "1a", 0, 0, 0], ["Ge", "1d", "1/3", "2/3", 0.5], ["C", "2i", "2/3", "1/3", 0.2529]], "relaxed_in": "r²SCAN", "starting_structure": "a calculated one, made by putting other elements into a structure from the Materials Project or the Crystallography Open Database and relaxing it with the learned potential PET-OMat"}, "ground_state": {"method": "r²SCAN", "program": "dft", "energy_above_hull_meV_per_atom": 56}, "notes_on_the_results": {"notes": ["By their coarse meshes of k-points, the list's energies can be several meV off.", "Spins are parallel out to 2.87 Å, and opposed in all of the Mn1–Mn1 pairs at 3.96 Å and in none of the Mn1–Mn2 pairs at 3.96 Å. The spins form (001) layers 2.2 to 4.2 Å apart, two up and two down.", "This is the lowest state found from 24 collinear starts. The list's distances and energies, per Mn, are from rougher runs with fewer k-points, on the structure relaxed from parallel spins. With the two compared states relaxed and with the full k-points, this state lies 18.0 meV per Mn below parallel spins. The list leaves out further states, from +7.5 up."]}}